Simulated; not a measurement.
{"formula": "Zr2RhCu", "space_group": "Amm2", "property": "Bader charges", "method": {"name": "r²SCAN, with Bader's analysis of the density", "program": "our DFT code", "known_error": "In our tests on over 100 crystals, our DFT code's and VASP's mean charges of an element differed by 0.01 e in the median, and by about 0.3 e at most, in perchlorates, where our DFT code's match a calculation with all the electrons."}, "notes": ["A Bader charge is not an oxidation state: in a salt it's usually smaller, and in an alloy it also counts how the atoms share the space.", "Our own script averages the atoms' charges, and gives any maximum of the density on a bond between two like atoms of a non-metal or metalloid to those atoms.", "Electrons between the atoms, as in an electride, count as an atom's unless the density has a maximum there."], "caution": "The crystal's structure or ground state is in some doubt; see the notes after the results.", "structure": {"cell": {"a": 4.192, "b": 3.363, "c": 10.179}, "sites": [["Zr", "2a", 0, 0, 0], ["Zr", "2b", 0.5, 0, 0.2811], ["Rh", "2a", 0, 0, 0.7265], ["Cu", "2b", 0.5, 0, 0.5557]], "relaxed_in": "r²SCAN", "starting_structure": "a calculated one from the Alexandria database"}, "values": {"mean_charges_e": {"Zr": 1.52, "Rh": -1.79, "Cu": -1.25}, "mean_basin_volumes_Å3": {"Zr": 14.8, "Rh": 23.3, "Cu": 18.9}}, "ground_state": {"method": "r²SCAN", "program": "our DFT code", "energy_above_hull_meV_per_atom": 23, "magnetic_order": "none"}, "notes_on_the_results": {"notes": ["The remaining notes are on the crystal's structure and ground state.", "The crystal's relaxation began in space group Pm with 4 atoms in the primitive cell, and ended within 0.03 Å of the higher symmetry of space group Amm2.", "The crystal lies 23 meV per atom above another structure of this formula, one from Alexandria in space group P2_1/m."]}, "run_times": {"this_property": ["Our DFT code, r²SCAN single point with Bader charges (4 atoms, 2,940 k-points): 87 s on 4 vCPUs (Intel Xeon)."]}}